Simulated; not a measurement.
{"property": "XPS core-level shifts at a defect", "host": "bixbyite In₂O₃", "formula": "In2O3", "space_group": "Ia-3", "defect": "Si on a site of In", "symbol": "Si_In(+1)", "charge": 1, "series": ["Core-level shifts of the host's atoms around a guest on a site of In in bixbyite In₂O₃"], "method": "Every value is calculated by DFT, and not measured, in the plane-wave PAW program VASP 6.6.1. The cell has 160 sites, on a lattice from r²SCAN in our DFT code, with one mean-value k-point, a cutoff of 410 eV and the PAW files In_d, O and Si_GW. The start is the lowest state of this charge in an earlier search of many sites, shapes and spins, in r²SCAN and HSE06. Its relaxation is in the meta-GGA r²SCAN, as a closed shell. That state's bonds, charges and core levels are used to choose at most three atoms, within 5.5 Å of the defect. On that structure, r²SCAN, the screened hybrid HSE06 and the GGA PBEsol give each one's binding energy as the difference of two total energies (ΔSCF), without and with a whole core hole. Its electron leaves the cell, the valence electrons relax, and the atoms and the other core electrons are held. The hole has no spin, and there is no spin–orbit coupling. Such an energy holds a constant of the PAW file, so only its shift is given, from a reference in the same supercell. Our own code aligns each cell with the perfect one by its far atoms' core levels, and takes out the potential of a charged defect's images, as Kumagai and Oba's point charges (Phys. Rev. B 89, 195205) in the crystal's calculated static permittivity. Bader charges are from critic2, with the smooth valence density summed in the whole density's basins, so they can differ from all-electron ones. The warm-ups start from neutral atoms' density, which in a charged cell draws a harmless warning from VASP's mixer (BRMIX).", "definitions": "A positive shift is to a higher binding energy. It's that between two peaks of one sample, with one Fermi level, in the limit of few defects. A defect that moves the Fermi level also moves all the peaks together, which isn't counted. A charged defect's own potential is counted, with no screening by free carriers or by a nearby defect of the other sign. The initial-state part is from the Kohn–Sham core level in the ground state, and the screening part is the rest, which is negative where the electrons screen the hole better than at the reference. The final state is the one that an SCF with a closed shell reached, and there are no satellites, widths or intensities. Few atoms lie beside a dilute defect, so a shift doesn't show that its peak could be seen. A small v is a vacancy.", "lab_check": "This method missed its lab check, whose mark was a mean miss of 25%. On 36 shifts of a host's atom with one or two known bonds changed, r²SCAN's mean miss was 0.63 eV, or 56% of the measured shifts' mean size (59% in HSE06 and 52% in PBEsol). Of the 34 that were measured at 0.3 eV or more, it gave 33 the right sign and 1 almost no shift, but it gave the smaller shift of Si–H in silicon the wrong sign. All are lines of O, C, Si, Ge or As, so no metal's line was checked, and none was measured at a lone defect in a bulk crystal. They are of the same bond at a surface, at an interface or in a film, where its strain, screening and charge differ. Our shift was too large in 13 of the 14 where our defect was charged (mostly O–H), and too small in 15 of the 22 where it was neutral. On 6 shifts between two forms of a guest, mostly in heavily doped or implanted samples, r²SCAN's mean miss was 2.55 eV (89%), with every sign right. Most of that miss is from two shifts in SiO₂ between forms of opposite charge, which it made about 2.5 times too large.", "known_error": "In our tests in r²SCAN, a cell about twice as large moved 35 shifts at 16 charged defects by a mean 0.02 eV (1.5% of their mean size) and at most 0.08, and 12 shifts at 6 neutral ones by a mean 0.04 eV (6%) and at most 0.15, at a deep defect in silicon. A cutoff of 600 eV with harder PAW files for the light elements moved 20 shifts by a mean 0.01 eV (0.7%). Like atoms' core levels in the perfect cells differ by up to 0.04 eV, and mostly by under 0.01, so a shift of under 0.1 eV means little. Searching 61 defects again, with three times the random moves, found a lower state at 7 of their 183 stable charges (4%).", "notes": ["Si's own line isn't given, as this defect is the reference for Si's other forms in this crystal."], "lines": [{"line": "O 1s", "atom": "O7", "which": "the O whose bonds the defect changes most, or one of several such, which is on or near a site of its own, 1.9 Å from the nearest part of the defect", "neighbours_in_r²SCAN": "1 Si at 1.86 Å and 3 In at 2.22 to 2.31 Å", "Bader_charge_in_r²SCAN_e": -1.4, "against": "the line of O in the perfect crystal", "shift_eV": {"r²SCAN": 0.51, "HSE06": 0.5, "PBEsol": 0.49}, "agreement_between_methods": "The three methods agree on the sign. They span 0.02 eV, or 4% of their mean size.", "parts_in_r²SCAN_eV": {"initial_state": 0.36, "screening": 0.15}, "alignment_and_images_included_in_r²SCAN_eV": 0.22, "reference_sites_in_r²SCAN": [{"neighbours": "4 In at 2.13 to 2.23 Å", "Bader_charge_e": -1.29}]}, {"line": "In 3d", "atom": "In12", "which": "of the In at and around the defect, the one with the largest initial-state shift, which is on or near a site of its own, 3.3 Å from the nearest part of the defect", "neighbours_in_r²SCAN": "6 O at 2.11 to 2.31 Å", "Bader_charge_in_r²SCAN_e": 1.92, "against": "the line of In on the same kind of site in the perfect crystal", "shift_eV": {"r²SCAN": 0.46, "HSE06": 0.47, "PBEsol": 0.43}, "shift_from_the_mean_line_of_all_its_sites_eV": {"r²SCAN": 0.47, "HSE06": 0.48, "PBEsol": 0.44}, "agreement_between_methods": "The three methods agree on the sign. They span 0.04 eV, or 9% of their mean size.", "parts_in_r²SCAN_eV": {"initial_state": 0.47, "screening": -0.01}, "alignment_and_images_included_in_r²SCAN_eV": 0.21, "reference_sites_in_r²SCAN": [{"share": 0.25, "neighbours": "6 O at 2.18 Å", "Bader_charge_e": 1.94, "shift_from_the_mean_eV": -0.04}, {"is_this_atom's": true, "share": 0.75, "neighbours": "6 O at 2.13 to 2.23 Å", "Bader_charge_e": 1.93, "shift_from_the_mean_eV": 0.01}]}], "structure_in_r²SCAN": {"shape": "One Si lies on a 6-fold site of In, with 6 O at 1.86 Å. The site of In that holds Si is of kind 1 of 2, which has 6 O at 2.18 Å in the perfect crystal.", "largest_force_eV_per_Å": 0.03, "triplet_above_the_closed_shell_at_this_structure_and_k_point_eV": 2.28, "nearest_and_most_shifted_atoms": {"columns": "atom, x, y and z (Å from the defect's middle), Bader charge (e), and initial-state shift (eV; In 3d and O 1s) from its own site in the perfect crystal, or for one of the defect's own atoms from its reference", "rows": ["Si1 0.000 0.000 0.000 +3.18 –", "O2 -1.213 -0.722 -1.211 -1.40 +0.36", "O3 -1.211 1.213 0.723 -1.40 +0.36", "O4 1.211 -1.213 -0.722 -1.40 +0.36", "O5 1.213 0.722 1.212 -1.40 +0.36", "O6 0.723 1.212 -1.213 -1.40 +0.36", "O7 -0.723 -1.212 1.213 -1.40 +0.36", "In8 0.039 2.485 2.133 +1.92 +0.47", "In9 -2.485 -2.132 0.039 +1.92 +0.47", "In10 -2.132 0.038 2.485 +1.92 +0.47", "In11 -0.038 -2.485 -2.132 +1.92 +0.47", "In12 2.133 -0.038 -2.485 +1.92 +0.47", "In13 2.486 2.132 -0.038 +1.92 +0.47", "In14 -2.503 2.855 -0.033 +1.93 +0.39", "In15 -0.033 2.504 -2.855 +1.93 +0.39", "In16 0.033 -2.504 2.856 +1.93 +0.39", "O17 3.665 0.954 -1.426 -1.28 +0.48", "O18 -3.665 -0.954 1.426 -1.28 +0.48", "O19 -0.953 1.426 3.665 -1.28 +0.48", "O20 0.954 -1.427 -3.665 -1.28 +0.48", "O21 -1.426 -3.665 -0.954 -1.28 +0.48", "O22 1.427 3.665 0.955 -1.28 +0.48"]}, "primitive_cell_Å": ["5.0785 5.0785 5.0785", "5.0785 -5.0785 -5.0785", "-5.0785 5.0785 -5.0785"], "supercell_matrix": [[-1, 1, 0], [-1, -1, -2], [-1, -2, -1]], "nearest_image_Å": 14.4}, "run_times": ["r²SCAN relaxation in VASP, with core levels and a triplet's single point (160 atoms): 1,347 s on 16 vCPUs (AMD EPYC).", "r²SCAN relaxation of the perfect cell in VASP, with core levels and Bader charges (160 atoms): 545 s on 16 vCPUs (AMD EPYC).", "r²SCAN single point in VASP, and its Bader charges in critic2, 2 runs (160 atoms): 360 to 965 s each on 16 vCPUs (AMD EPYC).", "r²SCAN single points without a core hole and with each, in VASP, from a semilocal warm-up, 3 runs (160 atoms): 1,310 to 2,514 s each on 16 vCPUs (AMD EPYC, Intel Xeon).", "HSE06 single point without a core hole, in VASP, from a semilocal warm-up, 2 runs (160 atoms): 1,614 to 2,853 s each on 16 vCPUs (AMD EPYC, Intel Xeon).", "HSE06 single point with a core hole, in VASP, from a semilocal warm-up, 5 runs (160 atoms): 1,381 to 2,764 s each on 16 vCPUs (AMD EPYC, Intel Xeon).", "PBEsol single points without a core hole and with each, in VASP, from a semilocal warm-up, 3 runs (160 atoms): 446 to 1,126 s each on 16 vCPUs (AMD EPYC, Intel Xeon).", "PBEsol single point without a core hole, in VASP, from a semilocal warm-up (160 atoms): 215 s on 16 vCPUs (AMD EPYC)."]}